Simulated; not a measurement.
{"fragment": "Ni(CH3N(CH3)CH2C(CH3)O)(dmap)", "formula": "NiC10H23N2O2", "abbreviations": {"dmap": "1-dimethylamino-2-propoxide, C5H12NO"}, "face": "NiAl(100)", "about": "Part of a network of reactions for the thermal atomic layer deposition of NiAl on itself. The slab was cut from the crystal at rev-vdW-DF2's lattice (a = 2.881 Å), and is 8.6 Å thick, with its lowest 57% of atoms held and Al outermost. In rev-vdW-DF2 its surface energy is 26% above that of the lowest face that was tried, (110), at chemical potentials midway between those of the film's equilibria with its two neighbouring solids. In rev-vdW-DF2's tests of this slab with Cl, CO and an adatom, a finer k-mesh than the energies' moved an energy of adsorption by up to 0.02 eV (1.4%), a wider cell (where the site was the same) by 0.007 eV (0.4%), and more held layers by 0.03 eV (1.9%), where the percentages are of those energies' mean size.", "method": "Plane-wave PAW DFT. rev-vdW-DF2 made the structures and vibrations, from starts that learned potentials proposed, and r²SCAN+rVV10, optB88-vdW and RPBE are single points on those structures. optB88-vdW is close kin to rev-vdW-DF2, so their agreement shows little, and RPBE has no dispersion, so it binds large fragments too weakly. A star marks what is adsorbed. Each fragment is alone in its cell on a clean face, where a film that grows is crowded and rough. Energies are electronic, with no zero-point energy unless they say so. The slab is Al72Ni54, with its lowest 72 atoms held, in a cell of 1.49 nm² by 27.5 Å, with a dipole correction. Its k-mesh is 2×2 shifted for structures and 3×3 shifted for energies, which are extrapolated from a Gaussian smearing of 0.2 eV. Each energy had a search for lower electronic states. rev-vdW-DF2's also tested for a magnet, and the other methods have spin only where it found one. Free molecules and solids were relaxed in rev-vdW-DF2 too, in cells and meshes of their own, and each method has one cutoff for them and the slab. Atoms count as bonded within 1.22 times the sum of their covalent radii plus 0.1 Å, and hollows of different stacking aren't told apart. Wavenumbers are with the slab held still, so by the reduced mass the stretch of a bond to one of its atoms is too low, by up to about half where that atom is much the lighter.", "search": "The learned potential PET-MAD relaxed 112 starts, which were made by docking it at random sites. It then tried 96 changes to the lowest. Another learned potential relaxed 144 more starts. DFT relaxed 4 of the proposed structures.", "known_errors": ["Against 9 binding energies of H, O and small molecules on Ru, Rh and Ir, derived from measurements, the mean absolute error was 0.33 eV (29% of the mean size) in rev-vdW-DF2, 0.49 (43%) in r²SCAN+rVV10, 0.33 (29%) in optB88-vdW and 0.29 (25%) in RPBE. In rev-vdW-DF2, all of them were too strong. RPBE's error is mostly that of NH₃ and two alkanes, which it binds too weakly or not at all. In rev-vdW-DF2, 7 differences between them of over 0.2 eV (0.61 on average) were 25% off, and 100% had the right sign. So rev-vdW-DF2 missed our pass mark (0.2 eV and 25%, with differences under 50% off and 85% right in sign). Trends between faces are barely tested. No measured case had a halogen, a precursor or a large ligand, or was on Mo or a compound.", "In all 26 whole reactions that were checked against tabulated enthalpies (of metal halides, carbonyls and RuO₄), all four methods put the way from the gaseous precursor to the film too far uphill, by a mean 1.6 to 1.9 eV a molecule (47% to 57% of the mean size). Their spread doesn't show this error, and how it's shared among the steps is unknown.", "A random 75 early fragments were searched again, about three times as hard and from another seed. In rev-vdW-DF2 that found a state over 0.1 eV lower (3% of a mean formation energy) in 6 of them, by at most 0.8 eV. The larger ones among them had had about 50 to 65 starts on PET-MAD, where later ones have 112."], "first_starts_that_became_something_else_on_PET-MAD": {"Ni(dmap)* + CH3N(CH3)CH2C(CH3)O*": 17, "Ni(CH3N(CH3)CH2C(CH3)O)* + dmap*": 8, "Ni(CH3N(CH3)CH2CH(CH3)OC(CH3)(O)CH2N(CH3)CH3)*": 1, "Ni(dmap)* + CH3N(CH3)CH2C(CH2)O* + H*": 1, "others": 1}, "formation_energy_eV": {"reaction": "Ni(solid) + 10 CH4(g) + 2 H2O(g) + 2 NH3(g) → Ni(CH3N(CH3)CH2C(CH3)O)(dmap)* + 13.5 H2(g)", "rev-vdW-DF2": 4.61, "r²SCAN+rVV10": 5.51, "optB88-vdW": 4.12, "RPBE": 9.67, "range": "5.55 eV, 93% of their mean size (1.39 eV without RPBE)", "signs": "agree"}, "in_rev-vdW-DF2": {"bonded": "Ni to 4 Al and 1 Ni; O to 1 Al; N to 1 Al; C to 1 Al; O to 2 Al", "bonds_to_the_slab_Å": {"Ni1–Al(s)": [2.31, 2.39, 2.49, 2.56], "Ni1–Ni(s)": [2.67], "O8–Al(s)": [1.79], "N12–Al(s)": [2.24], "C25–Al(s)": [2.15], "O26–Al(s)": [1.87, 2.05]}, "own_bonds_Å": {"C2–C6": 1.52, "Ni1–O8": 2.17, "C6–O8": 1.42, "C6–C9": 1.54, "C9–N12": 1.5, "N12–C13": 1.49, "N12–C17": 1.48, "C21–C25": 1.53, "C25–O26": 1.5, "C25–C27": 1.56, "Ni1–N30": 2.04, "C27–N30": 1.49, "N30–C31": 1.49, "N30–C35": 1.48}, "bader_charge_e": -3.48, "bader_charges_e": {"Ni1": -0.91, "C2": 0.03, "C6": 0.53, "O8": -1.34, "C9": 0.27, "N12": -1.09, "C13": 0.27, "C17": 0.27, "C21": 0.02, "C25": -0.16, "O26": -1.38, "C27": 0.28, "N30": -0.92, "C31": 0.28, "C35": 0.29}, "work_function_eV": {"clean": 4.24, "with_it": 2.94}, "d_band_centre_of_the_bonded_atoms_when_clean_eV": -1.97, "largest_move_of_a_slab_atom_Å": 0.25, "poses_and_their_eV_above_it_on_the_structures_mesh": [["Ni to 4 Al and 1 Ni; O to 1 Al; N to 1 Al; C to 1 Al; O to 2 Al", 0.0], ["Ni to 4 Al; O to 1 Al; N to 1 Al (×2); C to 1 Al; O to 2 Al", 0.17], ["Ni to 4 Al and 1 Ni; O to 1 Al (×2); N to 1 Al (×2); C to 1 Al", 0.35]], "structure_Å": "Ni1 0.00 0.00 1.31; C2 -0.86 2.83 4.10; H3 -0.82 3.70 4.77; H4 -1.90 2.65 3.82; H5 -0.48 1.96 4.65; C6 -0.04 3.11 2.84; H7 -0.43 4.05 2.40; O8 -0.25 2.08 1.88; C9 1.46 3.27 3.13; H10 1.63 3.40 4.22; H11 1.98 2.35 2.81; N12 2.14 4.41 2.44; C13 3.55 4.38 2.89; H14 3.59 4.44 4.00; H15 4.03 3.45 2.56; H16 4.10 5.23 2.46; C17 1.56 5.69 2.94; H18 2.10 6.52 2.48; H19 0.50 5.77 2.67; H20 1.66 5.74 4.04; C21 3.44 -3.13 2.84; H22 3.69 -2.39 3.62; H23 3.10 -4.05 3.35; H24 4.37 -3.38 2.31; C25 2.37 -2.60 1.90; O26 2.95 -1.34 1.36; C27 1.05 -2.39 2.70; H28 0.20 -2.90 2.21; H29 1.17 -2.91 3.68; N30 0.58 -1.01 2.99; C31 -0.70 -1.13 3.74; H32 -0.53 -1.66 4.70; H33 -1.10 -0.13 3.94; H34 -1.43 -1.68 3.13; C35 1.56 -0.31 3.84; H36 2.51 -0.20 3.30; H37 1.17 0.67 4.12; H38 1.74 -0.90 4.77; Ni(s) 0.00 0.31 -1.34; Al(s) -0.10 2.25 0.10; Al(s) 2.06 0.01 0.09; Al(s) -2.11 0.17 0.00; Al(s) -0.13 -1.78 -0.15; Al(s) 2.06 4.32 0.21; Al(s) 2.03 -3.74 0.10; Al(s) 4.06 -1.77 -0.08"}, "run_times": ["a search for a fragment's poses with the learned potential PET-MAD (164 atoms): 1,873 s on 16 vCPUs (AMD EPYC).", "relaxations with a learned potential, and not DFT (164 atoms): 30 s on one shared H100.", "rev-vdW-DF2 relaxation of a slab, 5 runs (126 to 164 atoms): 69 to 964 s each on 16 vCPUs (AMD EPYC, Intel Xeon).", "rev-vdW-DF2 single point on a slab, with a search for lower electronic states, 3 runs (126 to 164 atoms): 41 to 2,028 s each on 16 vCPUs (AMD EPYC, Intel Xeon).", "r²SCAN+rVV10 single point on a slab, with a search for lower electronic states, 2 runs (126 to 164 atoms): 311 to 441 s each on 16 vCPUs (AMD EPYC, Intel Xeon).", "optB88-vdW single point on a slab, with a search for lower electronic states, 2 runs (126 to 164 atoms): 102 to 259 s each on 16 vCPUs (AMD EPYC, Intel Xeon).", "RPBE single point on a slab, with a search for lower electronic states, 2 runs (126 to 164 atoms): 64 to 196 s each on 16 vCPUs (AMD EPYC, Intel Xeon).", "rev-vdW-DF2 force constants of an adsorbate by finite differences in the DFT code, 7 runs (164 atoms): 822 to 2,829 s each on 16 vCPUs (AMD EPYC, Intel Xeon)."]}